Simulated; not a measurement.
{"material": "YPt2Sn", "space_group": "P6_3/mmc (194)", "method": "Plane-wave PAW DFT in our DFT code, on a perfect, fully ordered crystal, which may really be disordered, or stable only at another pressure or temperature. The main method, r²SCAN, relaxed it at 0 K within its space group, and searched its primitive cell for a lower electronic or magnetic state. Its Fermi surface is in r²SCAN, PBEsol, LAK (the meta-GGA of Lebeda, Aschebrock and Kümmel), HSE06 and r²SCAN with spin–orbit coupling, all from that structure and any moments, with no further search. Spin–orbit coupling is left out unless it's named. The interpolated bands were cut into sheets at a row of energies, for a thermal mean at 295 K, and Chambers's formula was summed over the electrons' semiclassical orbits on them, without magnetic breakdown. Except in any section on phonons, the scattering isn't calculated. Every state is assumed to have either the same mean free path λ or the same relaxation time, whose size then cancels from the weak-field Hall coefficient.", "definitions": "The Hall tensor R is that of E = (R B) × J, and is negative for electrons. Its mean is a third of its trace. The Hall density is 1/|eR|, from that mean, and counts the carriers only for a single round pocket. ρλ is the resistivity times an equal path, and its mean is that of the mean conductivity. The Hall mobility is the size of the mean R over the mean resistivity, so in an anisotropic metal it mixes directions. It's left out where the anisotropy is extreme, or puts it above the mobility for every choice of axes. The ballistic conductance is per area of the named plane. x lies along a, y in the plane of a and b, and z at right angles to both.", "tests": "Our tests, as shares of a Hall tensor's largest component (or of 0.5e-10 m³/C, if that is more), for assumed scattering: in the main method, finer meshes and sheets moved about 4,000 metals' tensors at 0 K by a median 0.3%, about one in 100 by over 10%, and the worst by 56%. Our own sum over the triangles stands in for the orbits where the usual sheets failed, where ρλ differs over tenfold between directions, or where the tensors at 0 and 295 K lie very far apart. In PBEsol, VASP with BoltzTraP2 repeated 131 cells of up to 8 atoms within a median 2.5% for equal paths and 5% for equal times, though a tenth were over about 20% off, and the worst 73%. The finer settings moved the mean transverse magnetoresistance at 100 T nm by a median 0.3% of itself and up to 20%, where it's over 0.001%. HSE06's k-mesh is twice as coarse as the others', and neither it nor the phonons' meshes were tested.", "lab_check": "Our Hall coefficients missed their lab check, which was fixed beforehand for equal paths. In 15 nonmagnetic compounds at room temperature, two of them silicides and none an aluminide, the main method's differed from the measured ones by a median 59%, with one sign wrong, and 5 of 14 elements' signs were wrong too. For equal times the compounds' differed by 57%, with no sign wrong. With the phonons' own scattering they differed by 39%, with no sign wrong, in the 14 that gave a value. Most of the measurements are of films or were read off figures, and three doubtful ones were left out. Other studies of three of our worst misses, which we looked for only afterwards, differ from those used by up to tenfold and lie nearer to ours, so these figures may overstate our errors up to twofold.", "doubts": ["Some of these results are doubtful; see the notes after them."], "with_the_phonons'_scattering": "Its phonons weren't calculated, so its stability is unchecked too.", "Hall_coefficient_at_295_K_for_assumed_scattering_1e-10_m3_C": {"r²SCAN": {"equal_mean_free_paths": {"field along a": 2.36, "field along c": 4.58, "mean": 3.1}, "equal_relaxation_times": {"field along a": 1.8, "field along c": 5.83, "mean": 3.14}}, "PBEsol": {"equal_mean_free_paths": {"field along a": 1.93, "field along c": 4.49, "mean": 2.78}, "equal_relaxation_times": {"field along a": 1.54, "field along c": 5.82, "mean": 2.97}}, "LAK": {"equal_mean_free_paths": {"field along a": 2.79, "field along c": 4.71, "mean": 3.43}, "equal_relaxation_times": {"field along a": 2.05, "field along c": 5.95, "mean": 3.35}}, "HSE06": {"equal_mean_free_paths": {"field along a": 2.6, "field along c": 4.74, "mean": 3.31}, "equal_relaxation_times": {"field along a": 1.95, "field along c": 5.59, "mean": 3.16}}, "r²SCAN with spin–orbit coupling": {"equal_mean_free_paths": {"field along a": 2.44, "field along c": 5.05, "mean": 3.31}, "equal_relaxation_times": {"field along a": 1.01, "field along c": 6.18, "mean": 2.74}}}, "its_mean_for_equal_paths": {"sign": "All 5 methods with a value have it positive, though they share that assumption.", "range_across_methods_1e-10_m3_C": 0.65, "as_percent_of_their_mean_size": 20.0}, "from_that_mean": {"r²SCAN": {"sign": "as of holes", "Hall_density_1e22_per_cm3": 2.01, "Hall_density_per_atom": 0.406, "Hall_mobility_for_each_nm_of_path_cm2_V_s": 2.11}, "PBEsol": {"sign": "as of holes", "Hall_density_1e22_per_cm3": 2.24, "Hall_density_per_atom": 0.452, "Hall_mobility_for_each_nm_of_path_cm2_V_s": 1.93}, "LAK": {"sign": "as of holes", "Hall_density_1e22_per_cm3": 1.82, "Hall_density_per_atom": 0.367, "Hall_mobility_for_each_nm_of_path_cm2_V_s": 2.28}, "HSE06": {"sign": "as of holes", "Hall_density_1e22_per_cm3": 1.88, "Hall_density_per_atom": 0.38, "Hall_mobility_for_each_nm_of_path_cm2_V_s": 2.23}, "r²SCAN with spin–orbit coupling": {"sign": "as of holes", "Hall_density_1e22_per_cm3": 1.89, "Hall_density_per_atom": 0.38, "Hall_mobility_for_each_nm_of_path_cm2_V_s": 2.08}}, "by_band_in_r²SCAN_for_equal_paths": {"about": "The bands near the Fermi level, upwards in energy, but for those with next to no part. Two that a screw axis sticks together on a face of the zone count as one.", "bands": [{"percent_of_the_conductivity": 27.7, "part_of_the_mean_Hall_coefficient_1e-10_m3_C": 0.808}, {"percent_of_the_conductivity": 72.3, "part_of_the_mean_Hall_coefficient_1e-10_m3_C": 2.29}]}, "magnetoresistance": {"about": "The rise of the resistivity in a field, in % and to no finer than 0.001, for equal paths. It depends only on the field times the path. A mean is over fields and currents along x, y and z. These values have no lab check.", "transverse_mean": {"r²SCAN": {"100 T nm": 1.3, "1000 T nm": 34.0}, "PBEsol": {"100 T nm": 1.4, "1000 T nm": 34.0}, "LAK": {"100 T nm": 1.3, "1000 T nm": 34.0}, "HSE06": {"100 T nm": 1.3, "1000 T nm": 34.0}, "r²SCAN with spin–orbit coupling": {"100 T nm": 1.2, "1000 T nm": 42.0}}, "longitudinal_mean": {"r²SCAN": {"100 T nm": 0.93, "1000 T nm": 25.0}, "PBEsol": {"100 T nm": 0.94, "1000 T nm": 24.0}, "LAK": {"100 T nm": 0.92, "1000 T nm": 25.0}, "HSE06": {"100 T nm": 0.95, "1000 T nm": 25.0}, "r²SCAN with spin–orbit coupling": {"100 T nm": 0.73, "1000 T nm": 23.0}}, "in_r²SCAN_at_100_T_nm": {"field along x": {"current along x": 0.61, "current along y": 0.76, "current along z": 1.6}, "field along y": {"current along x": 0.76, "current along y": 0.6, "current along z": 1.6}, "field along z": {"current along x": 1.7, "current along y": 1.7, "current along z": 1.6}}}, "Fermi_surface": {"r²SCAN": {"rho_lambda_1e-16_ohm_m2": {"along a": 12.0, "along c": 26.4, "mean": 14.7}, "mean_speed_1e5_m_s": 6.88, "ballistic_conductance_1e15_S_m2": {"(0001)": 0.348, "(10-10)": 0.581, "(11-20)": 0.563, "(10-11)": 0.553}}, "PBEsol": {"rho_lambda_1e-16_ohm_m2": {"along a": 11.9, "along c": 25.0, "mean": 14.4}, "mean_speed_1e5_m_s": 6.5, "ballistic_conductance_1e15_S_m2": {"(0001)": 0.363, "(10-10)": 0.589, "(11-20)": 0.571, "(10-11)": 0.562}}, "LAK": {"rho_lambda_1e-16_ohm_m2": {"along a": 12.2, "along c": 27.9, "mean": 15.0}, "mean_speed_1e5_m_s": 6.95, "ballistic_conductance_1e15_S_m2": {"(0001)": 0.333, "(10-10)": 0.569, "(11-20)": 0.556, "(10-11)": 0.542}}, "HSE06": {"rho_lambda_1e-16_ohm_m2": {"along a": 12.0, "along c": 28.7, "mean": 14.9}, "mean_speed_1e5_m_s": 7.87, "ballistic_conductance_1e15_S_m2": {"(0001)": 0.327, "(10-10)": 0.579, "(11-20)": 0.561, "(10-11)": 0.55}}, "r²SCAN with spin–orbit coupling": {"rho_lambda_1e-16_ohm_m2": {"along a": 12.7, "along c": 31.8, "mean": 15.9}, "mean_speed_1e5_m_s": 6.3, "ballistic_conductance_1e15_S_m2": {"(0001)": 0.301, "(10-10)": 0.539, "(11-20)": 0.538, "(10-11)": 0.513}}}, "at_0_K": {"Hall_coefficient_1e-10_m3_C": {"r²SCAN": {"equal_mean_free_paths": {"field along a": 2.23, "field along c": 4.54, "mean": 3.0}, "equal_relaxation_times": {"field along a": 1.82, "field along c": 5.84, "mean": 3.16}}}, "largest_change_of_a_component_with_finer_meshes_and_sheets_in_r²SCAN": {"equal_mean_free_paths": {"1e-10_m3_C": 0.006, "percent_of_the_largest_component": 0.1}, "equal_relaxation_times": {"1e-10_m3_C": 0.006, "percent_of_the_largest_component": 0.1}}}, "copper_calculated_likewise": {"Hall_coefficient_at_295_K_1e-10_m3_C": {"with_the_phonons'_scattering": {"r²SCAN": -0.399, "PBEsol": -0.389, "RPBE": -0.477}, "equal_mean_free_paths": {"r²SCAN": -0.357, "PBEsol": -0.358, "LAK": -0.35, "HSE06": -0.375}, "equal_relaxation_times": {"r²SCAN": -0.452, "PBEsol": -0.453, "LAK": -0.444, "HSE06": -0.472}}, "transverse_magnetoresistance_at_100_T_nm_percent": {"r²SCAN": 0.027, "PBEsol": 0.027, "LAK": 0.027, "HSE06": 0.028}}, "structure_in_r²SCAN": {"conventional_cell": {"lengths_A": [4.5262, 4.5262, 9.0911], "angles_deg": [90.0, 90.0, 120.0]}, "primitive_vectors_A": [[4.5262, 0.0, 0.0], [-2.2631, 3.9198, 0.0], [0.0, 0.0, 9.0911]], "fractional_sites": [["Y", 0.3333, 0.6667, 0.25], ["Y", 0.6667, 0.3333, 0.75], ["Pt", 0.3333, 0.6667, 0.5885], ["Pt", 0.6667, 0.3333, 0.0885], ["Pt", 0.6667, 0.3333, 0.4115], ["Pt", 0.3333, 0.6667, 0.9115], ["Sn", 0.0, 0.0, 0.0], ["Sn", 0.0, 0.0, 0.5]]}, "notes_on_the_results": {"doubts": ["In HSE06 the program warned of a possible lower state, with a gap or unpaired spins, though true metals can get that warning too. None was searched for.", "In r²SCAN its ρλ differs 2.2-fold between directions, so a polycrystal's Hall coefficient can lie far from this mean."]}, "run_times": ["r²SCAN relaxation of the crystal, with a search for lower electronic states, in our DFT code (8 atoms): 59 s on 32 vCPUs (AMD EPYC).", "r²SCAN Fermi sheets at 295 K, with their orbits in a magnetic field, in our DFT code (8 atoms): 195 s on 16 vCPUs (AMD EPYC 9755).", "r²SCAN Fermi sheets at 0 K, with their orbits in a magnetic field, in our DFT code, 2 runs (8 atoms): 41 to 91 s each on 16 vCPUs (AMD EPYC 9755, Intel Xeon).", "PBEsol Fermi sheets at 295 K, with their orbits in a magnetic field, in our DFT code (8 atoms): 123 s on 16 vCPUs (AMD EPYC).", "LAK Fermi sheets at 295 K, with their orbits in a magnetic field, in our DFT code (8 atoms): 94 s on 16 vCPUs (Intel Xeon).", "HSE06 Fermi sheets at 295 K, with their orbits in a magnetic field, in our DFT code (8 atoms): 189 s on 16 vCPUs (AMD EPYC).", "r²SCAN with spin–orbit coupling Fermi sheets at 295 K, with their orbits in a magnetic field, in our DFT code (8 atoms): 440 s on 16 vCPUs (Intel Xeon)."]}